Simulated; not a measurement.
{"formula": "HfZr3Bi2", "space_group": "Cmmm", "property": "Bader charges", "method": {"name": "r²SCAN, with Bader's analysis of the density", "program": "our DFT code", "known_error": "In our tests on over 100 crystals, our DFT code's and VASP's mean charges of an element differed by 0.01 e in the median, and by about 0.3 e at most, in perchlorates, where our DFT code's match a calculation with all the electrons."}, "notes": ["A Bader charge is not an oxidation state: in a salt it's usually smaller, and in an alloy it also counts how the atoms share the space.", "Our own script averages the atoms' charges, and gives any maximum of the density on a bond between two like atoms of a non-metal or metalloid to those atoms.", "Electrons between the atoms, as in an electride, count as an atom's unless the density has a maximum there.", "The values leave out spin–orbit coupling."], "values": {"mean_charges_e": {"Hf": 0.3, "Zr": 0.77, "Bi": -1.3}, "mean_basin_volumes_Å3": {"Hf": 21.7, "Zr": 19.0, "Bi": 30.2}}, "structure": {"cell": {"a": 4.82, "b": 14.298, "c": 4.032}, "sites": [["Hf", "2a", 0, 0, 0], ["Zr", "2c", 0.5, 0, 0.5], ["Zr", "4j", 0, 0.1736, 0.5], ["Bi", "4i", 0, 0.3441, 0]], "relaxed_in": "r²SCAN", "starting_structure": "a calculated one from the Alexandria database"}, "ground_state": {"method": "r²SCAN", "program": "our DFT code", "energy_above_hull_meV_per_atom": 84, "magnetic_order": "none"}, "run_times": {"this_property": ["Our DFT code, r²SCAN single point with Bader charges (6 atoms, 660 k-points): 27 s on 4 vCPUs (AMD EPYC)."]}}